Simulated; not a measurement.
{"material": "amorphous Si₀.₉B₀.₁O₁.₉₅ on 4H-SiC", "family": "amorphous insulators on GaN and silicon carbide", "design": {"channel": "4H-SiC", "host": "Si", "guest": "B", "share": 0.1, "nitrogen": 0}, "what": "one cell of amorphous Si₀.₉B₀.₁O₁.₉₅", "formula": "B4O78Si36", "method": "Quenched from the melt with the learned potential PET-MAD, which also gave the vibrations, and relaxed with its cell in r²SCAN (our DFT code). The gap with vibrations is from one snapshot, so its difference from the gap at rest is noisy. A gap is at Γ. It passes over one filled level for every 20 anions, and up to as many empty ones that are spread over fewer than ten atoms. The optical permittivity is from r²SCAN in VASP.", "check_against_measurements": {"summary": "Barriers for holes were compared with 18 photoemission values from three groups, mostly of simple oxides on GaN. A change of insulator within one group's values was 0.63 eV off, against 1.03 eV for predicting no change, but among the metal oxides alone it was hardly better than predicting no change. Barriers for electrons failed the same check (1.6 eV off, no better than no change), and oxynitrides, the interface's own dipole and the other properties are unchecked.", "properties": {"barrier for holes": {"bar": "missed, with an error in a change of 0.63 eV, where 0.5 was allowed and predicting no change gives 1.03", "least_change_taken_as_resolved": "0.65 eV"}}, "failed": {"barrier for electrons": "an error in a change of 1.63 eV, against a bar of 0.50 and 1.60 for predicting no change"}}, "known_limit": "Against 12 measured cases on GaN and SiC, ten of this method's conduction edges were within about 0.8 eV, as often high as low. MgO's was about 3 eV too low, and that of an oxide of Al and Ti 1.5 eV too high. So a change in the barrier for electrons between insulators was no better than predicting none.", "caveats": ["By our own rule, a cell is partly crystallised if its cations' strongest Bragg peak is over half a perfect crystal's. Glassy ones have 0.15 to 0.4 of it, and some lie between.", "The hybrid's gaps of these glasses can miss those of real films by about 2 eV either way. Silica's is 9.9 eV against a measured 8.9 (Afanas'ev and Stesmans, 2000), and MgO's barriers on GaN are 2.3 eV for holes and 0.1 for electrons, against a measured 1.2 and 2.8 (Supardan and colleagues, 2019)."], "quench_ps": 13.8, "partly_crystallised": false, "density_g_cm3": 2.286, "optical_permittivity_zz": 2.19, "gap_ev": {"r2scan": 5.842, "hse06": 6.987, "dielectric_dependent_pbe0": 9.94, "dielectric_dependent_pbe0_with_vibrations": 9.417}, "cations": {"B": {"anions_around": 3.25, "median_bond_angstrom": 1.379}, "Si": {"anions_around": 4.0, "median_bond_angstrom": 1.621}}, "largest_force_left_ev_angstrom": 0.033, "structure_from_learned_potential": {"lattice_angstrom": [[11.832, 0.0, 0.0], [0.0, 11.832, 0.0], [0.0, 0.0, 11.832]], "sites_fractional": [["O", 0.2968, 0.6936, 0.2319], ["O", 0.0406, 0.805, 0.4473], ["O", 0.4237, 0.0958, 0.327], ["O", 0.3117, 0.9355, 0.1931], ["O", 0.7515, 0.2255, 0.416], ["O", 0.539, 0.2364, 0.4679], ["O", 0.8569, 0.6796, 0.0144], ["Si", 0.3974, 0.2838, 0.8702], ["O", 0.5942, 0.8616, 0.4175], ["O", 0.9938, 0.0057, 0.4268], ["O", 0.7476, 0.4447, 0.4368], ["O", 0.6448, 0.0422, 0.4881], ["O", 0.4552, 0.3502, 0.7658], ["O", 0.4748, 0.7119, 0.8293], ["Si", 0.132, 0.406, 0.0657], ["O", 0.1115, 0.4046, 0.9292], ["Si", 0.5291, 0.6853, 0.7042], ["Si", 0.8675, 0.745, 0.898], ["O", 0.0143, 0.5302, 0.3413], ["O", 0.9908, 0.8037, 0.8903], ["O", 0.0518, 0.1326, 0.1174], ["Si", 0.1443, 0.4844, 0.5887], ["Si", 0.2646, 0.4016, 0.3718], ["Si", 0.7308, 0.3035, 0.7183], ["Si", 0.4188, 0.1978, 0.4205], ["O", 0.572, 0.4376, 0.1129], ["Si", 0.2845, 0.9431, 0.0565], ["O", 0.2663, 0.2697, 0.8377], ["O", 0.2449, 0.7218, 0.4258], ["Si", 0.9411, 0.0845, 0.0551], ["Si", 0.1588, 0.3535, 0.8095], ["Si", 0.822, 0.6848, 0.1438], ["O", 0.8635, 0.7876, 0.6577], ["O", 0.9856, 0.0129, 0.9481], ["O", 0.7342, 0.5797, 0.1641], ["O", 0.9227, 0.3311, 0.3358], ["B", 0.9895, 0.8945, 0.3915], ["O", 0.1876, 0.455, 0.7189], ["O", 0.5434, 0.5022, 0.9023], ["O", 0.6775, 0.0397, 0.9048], ["Si", 0.9804, 0.301, 0.6434], ["O", 0.0312, 0.4068, 0.5736], ["Si", 0.7959, 0.674, 0.6906], ["O", 0.4805, 0.1708, 0.8841], ["O", 0.7729, 0.4012, 0.0233], ["B", 0.6863, 0.9433, 0.4259], ["O", 0.938, 0.6546, 0.21], ["O", 0.6493, 0.2105, 0.0375], ["O", 0.7208, 0.9525, 0.7036], ["Si", 0.4305, 0.8368, 0.8667], ["Si", 0.0249, 0.4048, 0.2857], ["Si", 0.7655, 0.2707, 0.9914], ["B", 0.9344, 0.61, 0.3151], ["O", 0.2592, 0.9807, 0.4137], ["O", 0.2223, 0.1287, 0.2495], ["O", 0.3166, 0.4918, 0.2841], ["O", 0.6345, 0.6418, 0.4584], ["Si", 0.5384, 0.4578, 0.7718], ["O", 0.3084, 0.9783, 0.641], ["O", 0.1671, 0.8868, 0.0092], ["Si", 0.2279, 0.8944, 0.7131], ["Si", 0.6564, 0.1736, 0.4992], ["O", 0.7329, 0.362, 0.2345], ["O", 0.7623, 0.8359, 0.8882], ["O", 0.4022, 0.5641, 0.0784], ["O", 0.1315, 0.9491, 0.7942], ["Si", 0.0017, 0.0677, 0.5478], ["Si", 0.1414, 0.738, 0.5127], ["O", 0.5404, 0.9077, 0.8261], ["O", 0.4907, 0.7513, 0.5909], ["O", 0.8611, 0.3322, 0.7039], ["O", 0.8462, 0.6372, 0.3841], ["O", 0.7291, 0.9757, 0.3144], ["Si", 0.6108, 0.1547, 0.9179], ["O", 0.2425, 0.4497, 0.4987], ["Si", 0.3018, 0.5703, 0.1733], ["O", 0.134, 0.078, 0.5767], ["Si", 0.2599, 0.0484, 0.5352], ["O", 0.1445, 0.354, 0.3259], ["O", 0.194, 0.5225, 0.1025], ["Si", 0.6766, 0.9247, 0.8283], ["O", 0.3929, 0.8848, 0.9918], ["O", 0.8039, 0.5796, 0.5946], ["O", 0.9584, 0.1975, 0.5579], ["O", 0.065, 0.2741, 0.7487], ["O", 0.4067, 0.3563, 0.986], ["Si", 0.307, 0.0301, 0.2935], ["O", 0.4966, 0.5534, 0.6865], ["O", 0.6621, 0.4193, 0.7288], ["Si", 0.0709, 0.9124, 0.9114], ["O", 0.1718, 0.8093, 0.6247], ["Si", 0.5419, 0.7464, 0.4597], ["O", 0.2625, 0.0803, 0.0376], ["O", 0.7808, 0.8948, 0.4906], ["O", 0.3139, 0.8373, 0.7991], ["O", 0.2049, 0.292, 0.093], ["O", 0.8585, 0.0123, 0.1347], ["O", 0.0199, 0.4017, 0.1468], ["O", 0.1088, 0.6142, 0.5646], ["Si", 0.7883, 0.3411, 0.3576], ["Si", 0.1854, 0.1603, 0.1221], ["Si", 0.8204, 0.9213, 0.2332], ["Si", 0.7045, 0.4505, 0.1358], ["O", 0.8554, 0.6412, 0.8085], ["B", 0.3272, 0.7107, 0.3454], ["O", 0.7111, 0.2481, 0.8525], ["O", 0.9365, 0.8753, 0.2921], ["O", 0.9263, 0.996, 0.636], ["O", 0.6642, 0.7018, 0.7164], ["O", 0.7699, 0.8068, 0.1727], ["O", 0.3596, 0.3065, 0.3674], ["Si", 0.8199, 0.9107, 0.6176], ["Si", 0.4794, 0.4686, 0.0196], ["O", 0.3376, 0.1588, 0.524], ["O", 0.4384, 0.7133, 0.3744], ["Si", 0.7547, 0.5779, 0.4668], ["O", 0.684, 0.2124, 0.6312], ["O", 0.8758, 0.197, 0.0059]]}, "structure_after_r2scan": {"lattice_angstrom": [[11.774, -0.016, 0.284], [-0.016, 12.169, -0.19], [0.284, -0.19, 11.683]], "sites_fractional": [["O", 0.2874, 0.6755, 0.2435], ["O", 0.0423, 0.7934, 0.4389], ["O", 0.4207, 0.0963, 0.3215], ["O", 0.3054, 0.9341, 0.1917], ["O", 0.752, 0.2414, 0.43], ["O", 0.535, 0.2363, 0.4645], ["O", 0.8223, 0.6755, 0.0057], ["Si", 0.4097, 0.3021, 0.858], ["O", 0.5824, 0.8701, 0.4349], ["O", 0.0087, 0.9912, 0.4274], ["O", 0.7437, 0.4599, 0.4426], ["O", 0.6418, 0.0521, 0.4921], ["O", 0.483, 0.3661, 0.7609], ["O", 0.4765, 0.7056, 0.8248], ["Si", 0.1405, 0.3929, 0.0611], ["O", 0.1201, 0.3978, 0.9248], ["Si", 0.5403, 0.6872, 0.6976], ["Si", 0.8476, 0.7537, 0.9011], ["O", 0.0253, 0.5386, 0.3202], ["O", 0.972, 0.8094, 0.9089], ["O", 0.0436, 0.1302, 0.1313], ["Si", 0.1392, 0.4905, 0.5867], ["Si", 0.2659, 0.3978, 0.3688], ["Si", 0.7412, 0.2899, 0.7255], ["Si", 0.415, 0.1928, 0.423], ["O", 0.5704, 0.4365, 0.1155], ["Si", 0.272, 0.9362, 0.057], ["O", 0.2836, 0.2877, 0.8147], ["O", 0.254, 0.7225, 0.4408], ["Si", 0.9363, 0.0791, 0.0675], ["Si", 0.1687, 0.359, 0.797], ["Si", 0.815, 0.6764, 0.1418], ["O", 0.8721, 0.8183, 0.6599], ["O", 0.9865, 0.0179, 0.9524], ["O", 0.7352, 0.5698, 0.1729], ["O", 0.9185, 0.3493, 0.3377], ["B", 0.9947, 0.8835, 0.3903], ["O", 0.1849, 0.4654, 0.7148], ["O", 0.5642, 0.5122, 0.9068], ["O", 0.6448, 0.0357, 0.9227], ["Si", 0.9964, 0.2945, 0.6306], ["O", 0.0284, 0.4106, 0.5731], ["Si", 0.8001, 0.7064, 0.6783], ["O", 0.4804, 0.1873, 0.8775], ["O", 0.7749, 0.3892, 0.0307], ["B", 0.6781, 0.9477, 0.4354], ["O", 0.9418, 0.649, 0.1842], ["O", 0.6354, 0.2146, 0.0454], ["O", 0.7187, 0.9727, 0.7191], ["Si", 0.4209, 0.8257, 0.8586], ["Si", 0.0273, 0.4094, 0.2805], ["Si", 0.7604, 0.2611, 0.0027], ["B", 0.9427, 0.6109, 0.2923], ["O", 0.2601, 0.9792, 0.4135], ["O", 0.2194, 0.1259, 0.2506], ["O", 0.3328, 0.4755, 0.2782], ["O", 0.6394, 0.6553, 0.4429], ["Si", 0.5737, 0.4649, 0.775], ["O", 0.3094, 0.9613, 0.6401], ["O", 0.151, 0.8811, 0.0214], ["Si", 0.2238, 0.8825, 0.7135], ["Si", 0.6511, 0.1804, 0.5038], ["O", 0.7222, 0.3615, 0.2448], ["O", 0.7442, 0.8441, 0.8954], ["O", 0.4111, 0.5716, 0.0806], ["O", 0.1324, 0.9381, 0.8052], ["Si", 0.0116, 0.0681, 0.5417], ["Si", 0.1356, 0.7343, 0.5141], ["O", 0.5271, 0.9021, 0.8172], ["O", 0.4811, 0.7341, 0.5876], ["O", 0.8736, 0.2949, 0.6986], ["O", 0.8519, 0.6367, 0.3643], ["O", 0.724, 0.9688, 0.3205], ["Si", 0.6012, 0.1577, 0.9243], ["O", 0.2406, 0.4582, 0.4929], ["Si", 0.3074, 0.5585, 0.1767], ["O", 0.1363, 0.0617, 0.5905], ["Si", 0.2641, 0.0371, 0.5417], ["O", 0.1444, 0.3588, 0.3213], ["O", 0.2069, 0.5027, 0.104], ["Si", 0.6603, 0.9284, 0.8352], ["O", 0.3766, 0.8738, 0.985], ["O", 0.8102, 0.6134, 0.5799], ["O", 0.9948, 0.1999, 0.5305], ["O", 0.0843, 0.2756, 0.7313], ["O", 0.4094, 0.374, 0.9771], ["Si", 0.3038, 0.0306, 0.292], ["O", 0.5522, 0.5551, 0.6827], ["O", 0.6986, 0.4138, 0.7474], ["Si", 0.0617, 0.9091, 0.922], ["O", 0.1523, 0.809, 0.6275], ["Si", 0.5386, 0.7491, 0.4564], ["O", 0.2522, 0.068, 0.035], ["O", 0.7699, 0.9025, 0.5004], ["O", 0.3087, 0.8151, 0.7872], ["O", 0.2048, 0.2769, 0.0837], ["O", 0.8589, 0.9964, 0.1413], ["O", 0.0233, 0.3928, 0.1413], ["O", 0.0998, 0.6146, 0.5641], ["Si", 0.7831, 0.3527, 0.3656], ["Si", 0.1795, 0.1526, 0.1237], ["Si", 0.8186, 0.9095, 0.2403], ["Si", 0.7018, 0.4447, 0.1434], ["O", 0.8462, 0.6637, 0.7957], ["B", 0.3289, 0.7052, 0.35], ["O", 0.7173, 0.2337, 0.8594], ["O", 0.9337, 0.8664, 0.2964], ["O", 0.9122, 0.0274, 0.6299], ["O", 0.6668, 0.7405, 0.6988], ["O", 0.7675, 0.7952, 0.1849], ["O", 0.3477, 0.2957, 0.3792], ["Si", 0.8151, 0.9328, 0.623], ["Si", 0.4886, 0.4764, 0.0194], ["O", 0.3418, 0.1455, 0.5326], ["O", 0.4426, 0.7154, 0.3642], ["Si", 0.7575, 0.5921, 0.4562], ["O", 0.6699, 0.2167, 0.6397], ["O", 0.863, 0.1842, 0.027]]}, "run_times": ["r²SCAN and HSE06 on the channel's crystal in our DFT code (8 atoms): 8 s on 16 vCPUs (Intel Xeon).", "melt, quench and vibrations of the glass with PET-MAD, 6 runs (118 atoms): 2,269 to 2,342 s each on 4 vCPUs (AMD EPYC).", "r²SCAN relaxation of the glass in our DFT code, 6 runs (118 atoms): 123 to 298 s each on 16 vCPUs (AMD EPYC).", "levels of the glass in our DFT code, once with HSE06 and twice with dielectric-dependent PBE0, 6 runs (118 atoms): 240 to 403 s each on 16 vCPUs (AMD EPYC, Intel Xeon).", "melt and quench of the insulator on the channel with PET-MAD, 10 runs (289 atoms): 617 to 1,754 s each on 16 vCPUs (AMD EPYC, Intel Xeon).", "r²SCAN relaxation of the stack in our DFT code, 10 runs (385 atoms): 186 to 475 s each on 16 vCPUs (Intel Xeon)."]}